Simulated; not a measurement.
{"formula": "SrF2", "space_group": "Fm-3m", "property": "a first look at the phonon spectrum and its stability", "method": {"name": "harmonic phonons in a learned potential, starting from the crystal as relaxed in r²SCAN", "program": "the learned potential PET-OMAD", "settings": {"potential": "PET-OMAD"}, "run_in": "PET-OMAD", "by_quantity": ["standard entropy: PET-OMAD, harmonic, on a structure that the potential relaxed and DFT didn't, at 298 K", "heat capacity: PET-OMAD, harmonic, at constant volume, on a structure that the potential relaxed and DFT didn't, at 298 K", "highest phonon at Γ without LO–TO splitting: PET-OMAD, harmonic, on a structure that the potential relaxed and DFT didn't"], "in_general": "The potential, and not DFT, relaxes the crystal. Force constants come from moving each atom in a supercell. A potential has no electric fields or spins, so the LO–TO splitting is missing. In PET-MAD, 14 of 217 non-magnetic crystals known at room temperature have imaginary modes, and nine in ten of the stable ones' entropies lie within 8% of measured ones (CRC Handbook; Robie and Hemingway, 1995). The potential gives the forces, and no DFT is run. Our own scripts relax the crystal, and find the force constants and frequencies at the calculated wavevectors. phonopy interpolates, and the scripts sum over its modes."}, "notes": ["Dispersion: every mode's frequency in cm⁻¹ along three lines from Γ, in the reciprocal axes of the conventional cell, up to the wave that doubles the primitive cell. A point with * is interpolated."], "values": {"has_no_imaginary_phonon_by_a_learned_potential": true, "lowest_optical_phonon_at_Γ_(negative_if_imaginary)_by_a_learned_potential_in_cm⁻¹": 213, "highest_phonon_at_Γ_without_the_LO_shift_by_a_learned_potential_in_cm⁻¹": 280, "lowest_phonon_among_the_waves_that_double_the_cell_(negative_if_imaginary)_by_a_learned_potential_in_cm⁻¹": 93, "most_imaginary_phonon_(negative_or_0_if_there_is_none)_by_a_learned_potential_in_cm⁻¹": 0, "top_of_the_phonon_spectrum_by_a_learned_potential_in_cm⁻¹": 368, "mean_phonon_frequency_by_a_learned_potential_in_cm⁻¹": 211, "ratio_of_the_lowest_phonon_gap's_upper_edge_to_its_lower_(1_if_there_is_no_gap)_by_a_learned_potential": 1, "zero-point_energy_by_a_learned_potential_in_meV_per_atom": 39.3, "vibrational_entropy_at_298_K_by_a_learned_potential_in_J/(K·mol_of_atoms)": 27.7, "harmonic_heat_capacity_at_298_K_by_a_learned_potential_in_J/(K·mol_of_atoms)": 22.7}, "structure": {"cell": {"a": 5.791}, "sites": [["Sr", "4a", 0, 0, 0], ["F", "8c", 0.25, 0.25, 0.25]], "relaxed_in": "r²SCAN", "starting_structure": "a measured one from the Crystallography Open Database"}, "notes_on_the_results": {"notes": ["Harmonic phonons in the learned potential PET-OMAD, which learned PBEsol, from moving each atom in a supercell at least 16 Å across. The potential itself relaxed the crystal, to 15.90 Å³ per atom, and every value here is for that structure, which DFT didn't relax. The potential has no electric fields, so a polar insulator's LO–TO splitting is missing, and the top of its spectrum may be too low.", "Stability: no mode is imaginary at the wavevectors that were calculated, and the interpolation finds none between them, though it can miss a weak instability to a uniform strain.", "At Γ the optical modes are at 213 (×3) and 280 (×3) cm⁻¹. The whole spectrum's top is 368 cm⁻¹.", "On the zone's boundary, where a wave doubles the cell, the lowest mode at each point is 93 cm⁻¹ at L and 124 cm⁻¹ at X. The softest has 88% of its kinetic energy on Sr and 12% on F, and moves the atoms mostly across the wavevector. Sr moves furthest.", "The spectrum has no gap wider than 6 cm⁻¹.", "The mean frequency is 211 cm⁻¹. By element it is 143 for Sr and 245 for F. At 298 K the root-mean-square displacement along one axis is 0.084 Å for Sr and 0.102 Å for F.", "The zero-point energy is 39.3 meV per atom, and the vibrational free energy, with it, is −1 meV per atom at 298 K, −116 at 600 K and −328 at 1000 K. At 298 K the entropy is 27.7 and the heat capacity at constant volume 22.7 J/(K·mol of atoms), which is 91% of 3R. These leave out anharmonicity, thermal expansion and any part of the electrons or spins.", "Along (ζ, 0, 0), ζ = 0: 0 (×3), 213 (×3), 280 (×3); ζ = 1/4*: 39 (×2), 76, 215 (×2), 268, 281 (×2), 292; ζ = 1/2: 78 (×2), 142, 204 (×2), 234, 281 (×2), 364; ζ = 3/4*: 111 (×2), 187, 188, 189 (×2), 281 (×2), 360; ζ = 1: 124 (×2), 161, 188 (×2), 204, 281 (×2), 347.", "Along (ζ, ζ, 0), ζ = 0: as above; ζ = 1/4*: 56, 59, 102, 217, 222, 267, 271, 282, 327; ζ = 1/2: 96, 118, 164, 197, 236, 240, 247, 288, 331; ζ = 3/4*: 120, 152, 161, 185, 201, 210, 271, 284, 333; ζ = 1: 124 (×2), 161, 188 (×2), 204, 281 (×2), 347.", "Along (ζ, ζ, ζ), ζ = 0: as above; ζ = 1/8*: 35 (×2), 66, 216 (×2), 271, 277 (×2), 286; ζ = 1/4: 66 (×2), 123, 220 (×2), 270 (×2), 270, 349; ζ = 3/8*: 87 (×2), 167, 226 (×2), 260 (×2), 264, 341; ζ = 1/2: 93 (×2), 187, 237 (×2), 250 (×2), 270, 307."]}, "run_times": {"this_calculation": ["The learned potential PET-OMAD, relaxation, and finite-displacement phonons in a supercell (192 atoms, 18 displacements): 17 s on 4 vCPUs (AMD EPYC).", "phonopy, phonon spectrum and thermal properties from given force constants (3 atoms): 2 s on 4 vCPUs (AMD EPYC).", "phonopy, phonon dispersion from given force constants (3 atoms): 2 s on 4 vCPUs (AMD EPYC).", "Together these used 84 vCPU-seconds."]}}